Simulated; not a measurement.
{"formula": "Cu2MnF8", "space_group": "I-42m", "property": "magnetic ground state among collinear orders", "method": {"name": "r²SCAN+U (U = 1.7 eV on Mn)", "program": "dft", "known_error": "On oxides and halides with a U in our tests, it told rightly whether a magnet has a net moment or is an antiferromagnet in 158 of 184, missed measured ordered moments by 0.3 μB on average, and gave an order to 10 of 11 that really have none. Its competing phases and elements may have used one too. Put on one zero, their energies agreed within 0.13 meV per atom in nine of ten, but about one magnetic run in fifty ended in another state."}, "notes": ["The moments are spins alone, and a site's is that within a sphere whose radius is about 0.4 of its atom's shortest bond.", "A label such as F2 counts that element's sites, in the structure's order."], "caution": "Some of these results are doubtful; see the notes after them.", "structure": {"cell": {"a": 4.587, "c": 10.867}, "sites": [["Cu", "4e", 0, 0, 0.3183], ["Mn", "2a", 0, 0, 0], ["F", "8i", 0.2074, 0.2074, 0.1854], ["F", "8i", 0.2241, 0.2241, 0.4323]], "relaxed_in": "r²SCAN+U (U = 1.7 eV on Mn)", "starting_structure": "a calculated one from the Open Quantum Materials Database"}, "values": {"magnetic_order": "antiferromagnetic", "kind_of_order_is_decided_in_this_method": true, "net_moment_μB_per_formula_unit": 0.0, "site_moments_μB": {"Cu": [1.06, -1.06], "Mn": [3.68, -3.68], "F2": [0.09, -0.09]}, "list_of_orders": [{"order": "the ground state's order (spins opposed in none of the Cu–Mn pairs at 3.44 Å, all of the Cu–Cu pairs at 3.59 Å, all of the Cu–Mn pairs at 3.79 Å and none of the Cu–Cu pairs at 3.86 Å)", "energy_meV_per_magnetic_atom": -66}, {"order": "Cu opposed to Mn (spins opposed in all of the Cu–Mn pairs at 3.44 Å, none of the Cu–Cu pairs at 3.59 Å, all of the Cu–Mn pairs at 3.79 Å and none of the Cu–Cu pairs at 3.86 Å)", "energy_meV_per_magnetic_atom": -59}, {"order": "spins opposed in half of the Cu–Mn pairs at 3.44 Å, half of the Cu–Cu pairs at 3.59 Å, half of the Cu–Mn pairs at 3.79 Å and all of the Cu–Cu pairs at 3.86 Å", "energy_meV_per_magnetic_atom": -52}, {"order": "parallel spins", "energy_meV_per_magnetic_atom": 0}]}, "ground_state": {"method": "r²SCAN+U", "program": "dft", "energy_above_hull_meV_per_atom": 117}, "notes_on_the_results": {"notes": ["By their coarse meshes of k-points, the list's energies can be several meV off.", "The crystal's relaxation began in space group I-4 with 11 atoms in the primitive cell, and ended within 0.03 Å of the higher symmetry of space group I-42m.", "Spins are parallel out to 3.46 Å, and opposed in all of the Cu–Cu pairs at 3.57 Å and in all of the Cu–Mn pairs at 3.80 Å. The spins form alternating (100) layers, 2.3 Å apart. The pairs that F bridges at over 140° are Cu–F–Mn at 3.80 Å (162°), all opposed.", "This is the lowest state found from 14 collinear starts. The list's distances and energies, per Cu or Mn atom, are from rougher runs with fewer k-points, on the structure relaxed from parallel spins. With the two compared states relaxed and with the full k-points, this state lies 106 meV per Cu or Mn atom below parallel spins. The list leaves out further states, from −22 up. In the list, the states at −59, −52 and 0 are metals.", "The electrons with a U may settle in several states, and this is the lowest that a search found in this cell.", "The crystal has moments on Cu, which has no U, and in our tests on such compounds the gap in r²SCAN+U was typically a third of HSE06's."]}}